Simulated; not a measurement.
{"formula": "Ni2P2O7", "space_group": "C2/m", "property": "infrared spectrum", "method": {"name": "r²SCAN+U (U = 2.4 eV on Ni), from the harmonic vibrations at Γ and the Born charges, with those charges from Berry phases, and with the electronic permittivity in HSE06", "program": "dft", "known_error": "In our tests of r²SCAN on 200 measured infrared and Raman lines of 41 crystals, half of the frequencies were within 1.6% and nine in ten within 7%, soft ones worst, but no intensity was compared with a measurement; none of those tests was on a magnet."}, "notes": ["In our tests HSE06's electronic permittivity was 5% below the measured one in MnO, and 7 to 25% below PBEsol+U's in four oxides.", "By symmetry, the optical modes are 8Ag + 7Bg, seen in Raman spectra alone; and 6Au + 9Bu, seen in infrared spectra alone.", "Only a few kinds of bond are examined in naming a mode's motion, so it may also stretch others.", "The lines are at their harmonic, transverse frequencies. Stability away from Γ wasn't calculated. Intensities are areas, averaged over directions and for a mole of the formula as it's written. A relative one has the largest as 100, and is null where symmetry forbids the line. Brackets give the direction of the field that is absorbed. Only the main shares of the kinetic energy are given.", "The remaining notes are on the crystal's structure and ground state.", "A real form can lie above another if it is made at high pressure or temperature. DFT can also misrank two forms, as r²SCAN puts rutile above anatase, and hcp Co above bcc.", "In our tests on oxides of divalent Mn or Ni, the gap in r²SCAN with a U was mostly too narrow, by up to 1.8 eV.", "r²SCAN+U can choose the wrong magnetic order, or give one to a crystal that really has none."], "caution": "Some of these results are doubtful; see the notes after them.", "values": {"infrared_active_lines": 15, "strongest_line_cm-1": 1060, "its_intensity_km_per_mol": 2242, "total_intensity_km_per_mol": 8817, "highest_polar_longitudinal_frequency_cm-1": 1261, "lines": [{"frequency_cm-1": 93, "symmetry": "Au (∥ b)", "relative_intensity": 1, "raman_active": false, "kinetic_energy": "O 89%", "motion": "bends P₂O₇ groups"}, {"frequency_cm-1": 128, "symmetry": "Bu (⊥ b)", "relative_intensity": 1, "raman_active": false, "kinetic_energy": "O 91%", "motion": "bends P₂O₇ groups"}, {"frequency_cm-1": 145, "symmetry": "Bg", "relative_intensity": null, "raman_active": true, "kinetic_energy": "Ni 99%"}, {"frequency_cm-1": 173, "symmetry": "Bu (⊥ b)", "relative_intensity": 14, "raman_active": false, "kinetic_energy": "Ni 57%, O 31%", "motion": "stretches Ni–O"}, {"frequency_cm-1": 186, "symmetry": "Bg", "relative_intensity": null, "raman_active": true, "kinetic_energy": "Ni 81%"}, {"frequency_cm-1": 214, "symmetry": "Ag", "relative_intensity": null, "raman_active": true, "kinetic_energy": "Ni 69%, O 20%"}, {"frequency_cm-1": 224, "symmetry": "Bg", "relative_intensity": null, "raman_active": true, "kinetic_energy": "O 88%", "motion": "turns P₂O₇ groups"}, {"frequency_cm-1": 229, "symmetry": "Au (∥ b)", "relative_intensity": 2, "raman_active": false, "kinetic_energy": "O 90%", "motion": "bends P₂O₇ groups"}, {"frequency_cm-1": 289, "symmetry": "Bu (⊥ b)", "relative_intensity": 17, "raman_active": false, "kinetic_energy": "Ni 51%, O 39%", "motion": "stretches Ni–O"}, {"frequency_cm-1": 304, "symmetry": "Ag", "relative_intensity": null, "raman_active": true, "kinetic_energy": "O 62%, Ni 28%", "motion": "turns P₂O₇ groups"}, {"frequency_cm-1": 333, "symmetry": "Au (∥ b)", "relative_intensity": 10, "raman_active": false, "kinetic_energy": "O 46%, Ni 40%", "motion": "stretches Ni–O"}, {"frequency_cm-1": 370, "symmetry": "Bg", "relative_intensity": null, "raman_active": true, "kinetic_energy": "O 69%, Ni 16%, P 15%", "motion": "turns P₂O₇ groups"}, {"frequency_cm-1": 392, "symmetry": "Bg", "relative_intensity": null, "raman_active": true, "kinetic_energy": "O 93%", "motion": "bends P₂O₇ groups"}, {"frequency_cm-1": 407, "symmetry": "Ag", "relative_intensity": null, "raman_active": true, "kinetic_energy": "O 87%", "motion": "bends P₂O₇ groups"}, {"frequency_cm-1": 421, "symmetry": "Bu (⊥ b)", "relative_intensity": 8, "raman_active": false, "kinetic_energy": "O 90%", "motion": "bends P₂O₇ groups"}, {"frequency_cm-1": 422, "symmetry": "Ag", "relative_intensity": null, "raman_active": true, "kinetic_energy": "O 89%", "motion": "bends P₂O₇ groups"}, {"frequency_cm-1": 489, "symmetry": "Au (∥ b)", "relative_intensity": 2, "raman_active": false, "kinetic_energy": "O 94%", "motion": "bends P₂O₇ groups"}, {"frequency_cm-1": 511, "symmetry": "Bu (⊥ b)", "relative_intensity": 29, "raman_active": false, "kinetic_energy": "O 60%, P 36%", "motion": "bends P₂O₇ groups"}, {"frequency_cm-1": 526, "symmetry": "Bu (⊥ b)", "relative_intensity": 27, "raman_active": false, "kinetic_energy": "O 72%, P 28%", "motion": "bends P₂O₇ groups"}, {"frequency_cm-1": 528, "symmetry": "Ag", "relative_intensity": null, "raman_active": true, "kinetic_energy": "O 62%, P 36%", "motion": "bends P₂O₇ groups"}, {"frequency_cm-1": 572, "symmetry": "Bg", "relative_intensity": null, "raman_active": true, "kinetic_energy": "O 81%, P 19%", "motion": "bends P₂O₇ groups"}, {"frequency_cm-1": 583, "symmetry": "Au (∥ b)", "relative_intensity": 12, "raman_active": false, "kinetic_energy": "O 85%", "motion": "bends P₂O₇ groups"}, {"frequency_cm-1": 729, "symmetry": "Ag", "relative_intensity": null, "raman_active": true, "kinetic_energy": "P 62%, O 38%", "motion": "stretches P–O symmetrically"}, {"frequency_cm-1": 942, "symmetry": "Bu (⊥ b)", "relative_intensity": 33, "raman_active": false, "kinetic_energy": "O 90%", "motion": "stretches P–O"}, {"frequency_cm-1": 1044, "symmetry": "Ag", "relative_intensity": null, "raman_active": true, "kinetic_energy": "O 80%, P 20%", "motion": "stretches P–O symmetrically"}, {"frequency_cm-1": 1060, "symmetry": "Au (∥ b)", "relative_intensity": 86, "raman_active": false, "kinetic_energy": "O 58%, P 42%", "motion": "stretches P–O antisymmetrically"}, {"frequency_cm-1": 1060, "symmetry": "Bu (⊥ b)", "relative_intensity": 100, "raman_active": false, "kinetic_energy": "O 58%, P 42%", "motion": "stretches P–O antisymmetrically"}, {"frequency_cm-1": 1083, "symmetry": "Ag", "relative_intensity": null, "raman_active": true, "kinetic_energy": "O 62%, P 38%", "motion": "stretches P–O antisymmetrically"}, {"frequency_cm-1": 1101, "symmetry": "Bg", "relative_intensity": null, "raman_active": true, "kinetic_energy": "O 58%, P 42%", "motion": "stretches P–O antisymmetrically"}, {"frequency_cm-1": 1166, "symmetry": "Bu (⊥ b)", "relative_intensity": 51, "raman_active": false, "kinetic_energy": "O 92%", "motion": "stretches P–O antisymmetrically"}]}, "structure": {"cell": {"a": 6.434, "b": 8.254, "c": 4.472, "beta": 102.87}, "sites": [["Ni", "4g", 0, 0.3135, 0], ["P", "4i", 0.2206, 0, 0.4079], ["O", "2c", 0, 0, 0.5], ["O", "4i", 0.3796, 0, 0.7171], ["O", "8j", 0.2298, 0.154, 0.2234]], "relaxed_in": "r²SCAN+U (U = 2.4 eV on Ni)", "starting_structure": "a calculated one from the Materials Project"}, "ground_state": {"method": "r²SCAN+U", "program": "dft", "energy_above_hull_meV_per_atom": 10, "magnetic_order": "antiferromagnetic"}, "notes_on_the_results": {"notes": ["The second strongest line, at 1060 cm⁻¹, is 86% as strong as the strongest, so a small error could make them change places.", "The Born charges, as means over directions and each element's atoms, are 2.30 for Ni, 4.07 for P and −1.82 for O. A line's dipole needn't follow from the mean Born charges, since their principal values run from −4.33 to −0.98 for O.", "The remaining notes are on the crystal's structure and ground state.", "The crystal lies 10 meV per atom above another structure of this formula, a measured one (COD 1007247) in space group P2_1/c."]}, "run_times": {"this_property": ["r²SCAN+U finite-difference Γ-point phonons with their ground state (22 atoms, 40 k-points, spin-polarised): 12 min on 16 vCPUs (AMD EPYC).", "r²SCAN+U single point with Berry-phase polarisation, 3 runs (22 atoms, 60 k-points, spin-polarised): 38 to 91 s each on 16 vCPUs (Intel Xeon), summing to 3.4 min.", "r²SCAN+U single point with Berry-phase polarisation, 17 runs (22 atoms, 60 k-points, spin-polarised): 2.2 to 6.6 min each on 4 vCPUs, summing to 69 min.", "HSE06 single point (22 atoms, 12 k-points, spin-polarised): 32 s on 16 vCPUs (Intel Xeon).", "HSE06 DFPT permittivity and Born charges with their ground state (22 atoms, 12 k-points, spin-polarised): 15 min on 16 vCPUs (Intel Xeon).", "Together these used 13 vCPU-hours."]}}